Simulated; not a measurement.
{"formula": "CsNaHg2F8", "space_group": "P-1", "property": "band gap", "method": {"name": "HSE06, without phonons or spin–orbit coupling, but for the values that name the coupling", "program": "dft", "known_error": "We have no test on such magnets, and in our tests on 44 magnetic insulators of 3d metals HSE06 missed the measured gap by 0.7 eV on average."}, "notes": ["HSE06's band edges were sought on its k-mesh, at points where the ground state's bands lie at or near their edges, and where its own levels pointed to a narrower gap. So a place that symmetry doesn't fix is usually taken from those bands, and is only rough.", "That is with the moments along c, and is only an estimate, since a magnet's band edges may be other states in the two methods.", "Coordinates of k are in the reciprocal axes of the conventional cell.", "The remaining notes are on the crystal's structure and ground state.", "r²SCAN can choose the wrong magnetic order, or give one to a crystal that really has none."], "structure": {"cell": {"a": 3.959, "b": 5.479, "c": 9.863, "alpha": 93.96, "beta": 88.46, "gamma": 96.65}, "sites": [["Cs", "1a", 0, 0, 0], ["Na", "1b", 0, 0, 0.5], ["Hg", "2i", 0.5073, 0.5187, 0.3049], ["F", "2i", 0.0663, 0.284, 0.3248], ["F", "2i", 0.0628, 0.2371, 0.7263], ["F", "2i", 0.4484, 0.7414, 0.4797], ["F", "2i", 0.4391, 0.6487, 0.8843]], "relaxed_in": "r²SCAN", "starting_structure": "a calculated one from the Alexandria database"}, "values": {"band_gap_eV": 2.26, "gap_type": "indirect", "valence_top_at": "zone-boundary point k = (0.5, 0, 0)", "conduction_bottom_at": "near k = (0.19, −0.19, 0.31)", "least_direct_gap_eV": 2.37, "least_direct_gap_at": "zone-boundary point k = (0.5, −0.5, 0.5)", "band_gap_with_spin_orbit_eV": 2.23, "sizes_of_the_largest_moments_within_atomic_spheres_μB": {"Hg": 0.35, "F": 0.18}}, "ground_state": {"method": "r²SCAN", "program": "dft", "energy_above_hull_meV_per_atom": 36, "band_gap_eV": 0.97, "band_gap_with_spin_orbit_eV": 0.93, "magnetic_order": "antiferromagnetic"}, "notes_on_the_results": {"notes": ["The gap with spin–orbit coupling is HSE06's, less the 0.03 eV that the coupling takes from the gap in r²SCAN on this structure."]}, "run_times": {"this_property": ["HSE06 single point with band energies (12 atoms, 36 k-points, bands at 8 k-points, spin-polarised): 49 s on 16 vCPUs (Intel Xeon)."]}}